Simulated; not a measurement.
{"formula": "EuHfO3", "space_group": "Imma", "property": "refractive index and optical absorption", "method": {"name": "r²SCAN by independent particles, moved to HSE06's gap, without excitons, local fields, phonons or spin–orbit coupling", "program": "dft", "known_error": "In our test on PbTe, whose gap spin–orbit coupling nearly closes, this method falsely made it a solar cell of 28% efficiency."}, "notes": ["The onsets share the error of HSE06's gap. In our tests on three rock-salt chalcogenides of divalent europium, HSE06's gap was 1 to 1.5 eV narrower than the measured one, and we have no test on its other compounds.", "The remaining notes are on the crystal's structure and ground state.", "r²SCAN can make the volume of a compound of divalent Eu 5% too small.", "r²SCAN puts europium's filled 4f states too high, so the real gap may be much wider than r²SCAN's.", "The ground state's two gaps alone don't show whether spin–orbit coupling has inverted the bands.", "With spin–orbit coupling a gap in r²SCAN is usually too narrow, unless the bands are inverted, so it needn't be nearer the real one than the gap without.", "r²SCAN can choose the wrong magnetic order, or give one to a crystal that really has none."], "caution": "Some of these results are doubtful; see the notes after them.", "structure": {"cell": {"a": 5.771, "b": 8.107, "c": 5.796}, "sites": [["Eu", "4e", 0, 0.25, 0.4871], ["Hf", "4a", 0, 0, 0], ["O", "4e", 0, 0.25, 0.9144], ["O", "8g", 0.25, 0.0474, 0.25]], "relaxed_in": "r²SCAN", "starting_structure": "a calculated one from the Open Quantum Materials Database"}, "values": {"refractive_index_at_long_wavelengths": 2.13, "electronic_permittivity": 4.55, "refractive_index_at_589_nm": 2.29, "refractive_index_at_589_nm_by_polarisation": {"along a": 2.28, "along b": 2.27, "along c": 2.32}, "birefringence_at_long_wavelengths": 0.016, "birefringence_at_589_nm": 0.046, "abbe_number": null, "onset_of_direct_absorption_at_1_per_μm_eV": 2.22, "onset_above_band_gap_eV": 0.04, "onset_of_direct_absorption_at_10_per_μm_eV": 3.14, "direct_absorption_at_589_nm_per_μm": 0, "efficiency_of_an_ideal_solar_cell_0.5_μm_thick_by_direct_absorption_percent": 17.4}, "ground_state": {"method": "r²SCAN", "program": "dft", "energy_above_hull_meV_per_atom": 6, "magnetic_order": "ferromagnetic", "kind_of_order_is_decided_in_this_method": false}, "notes_on_the_results": {"notes": ["Spin–orbit coupling takes much of r²SCAN's gap, so this spectrum, which lacks it, may be far from the real one.", "Every transition is moved up by 1.85 eV, which makes the least direct gap 2.18 eV, as in HSE06. That is also its band gap.", "The transition across r²SCAN's least direct gap, at Γ, is weak: its Kane energy 2|p|²/m is 0.10 eV, as a mean over polarisations (0.14 along a, 0.01 along b and 0.16 along c). That is summed over the 4 transitions within about 0.03 eV of the lowest. No transition at that point up to 3.0 eV higher has a mean Kane energy of 1 eV.", "Some polarisation reaches 1 per μm at 2.19 eV, and at 2.30 eV all of them do, a spread of 0.12 eV. By axis, it is first reached at 2.22 eV along a, 2.30 eV along b and 2.19 eV along c.", "Up to 9 eV, the mean ε₂, smoothed by 0.1 eV, has a peak of 2.2 at 3.8 eV.", "The mean index rises by 0.1139 from 656 to 486 nm, for an Abbe number of 11.3, which doesn't count, since the crystal absorbs at or near those wavelengths.", "Sunlight (AM1.5G) offers 11.0 mA/cm² above the band gap of 2.18 eV, of which a film 500 nm thick on a mirror, with no reflection at its front, absorbs 10.1. With only the radiative loss of a perfect absorber with that gap, a film's efficiency would be 17.4%. That is as uncertain as the absorption near the edge.", "The shift exceeds the gap that it corrects, so the strength of the absorption near the edge is uncertain. Where that absorption is strong, the index is uncertain too, even at long wavelengths. In a magnet one shift for all transitions is crude, and those within an ion's own shell, which colour many such crystals, are missing. r²SCAN misplaces the f levels of Eu, so the transitions from or to them are unreliable.", "The remaining notes are on the crystal's structure and ground state.", "The crystal lies 6 meV per atom above another structure of this formula, one built by analogy with a form of SrHfO₃, in space group Pnma.", "The magnetic order is undecided, since the lowest states are too close to rank with confidence.", "The gap depends on the order: in r²SCAN and on the same k-points, another state, with opposed spins and no net moment, has a gap that is 0.13 eV wider."]}, "run_times": {"this_property": ["HSE06 single point (10 atoms, 4×4×4 k-mesh, spin-polarised): 45 s on 16 vCPUs (Intel Xeon).", "r²SCAN single point with independent-particle optics (10 atoms, 384 k-points, 132 bands, k·p interpolation between the k-points, spin-polarised): 4.4 min on 4 vCPUs (Intel Xeon).", "r²SCAN single point with independent-particle optics (10 atoms, 384 k-points, 1 k-point for the optics, 47 empty bands, spin-polarised): 3.4 min on 4 vCPUs (Intel Xeon).", "Together these used 43 vCPU-minutes."]}}